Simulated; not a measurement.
{"formula": "Sc3RhC4", "space_group": "C2/m", "property": "surface energy and work function", "of": {"face": "(0 0 1)", "terminations": ["Sc, with Rh at 0.17 Å beneath it as cut", "2 C, with 2 Sc at 0.42 Å, 2 C at 0.85 Å and Sc at 1.72 Å beneath it as cut"]}, "method": {"name": "r²SCAN on a slab", "program": "dft", "known_error": "In our r²SCAN tests, work functions were 0.2 eV too low on average and up to 0.7 (37 faces of 16 crystals), and five elements' mean surface energies within 21% of measurement; compounds' are untested."}, "notes": ["The surface stress is rough: in our test on one face of a metal, it went from 0.8 to 1.9 N/m with the mesh and the thickness.", "The cut breaks 23.3 Sc–C (2.38 to 2.46 Å), 20.4 Sc–Sc (3.15 to 3.39 Å), 11.6 Sc–Rh (2.82 to 2.95 Å) and 5.8 Rh–C (2.20 Å) bonds per nm², for the two new faces together.", "The slab's two sides differ, so its energy and stress are their means, and any pair of numbers is in the order of the terminations.", "The slab is bare and stoichiometric. A learned potential (PET-OMat) chose its cut and starting positions, from which r²SCAN relaxed it, with its middle held. A reconstruction may have been missed, and no other thickness was tried."], "values": {"mean_surface_energy_J_per_m2": 1.76, "work_function_eV": [3.41, 2.74], "mean_tensile_surface_stress_averaged_over_directions_N_per_m": 0.3, "outer_atoms_move_out_from_slab_middle_A": [{"Sc": -0.08}, {"C": -0.34}]}, "structure": {"cell": {"a": 5.606, "b": 12.25, "c": 5.605, "beta": 105.58}, "sites": [["Sc", "4g", 0, 0.1886, 0], ["Sc", "4h", 0, 0.3103, 0.5], ["Sc", "4i", 0.2399, 0, 0.7605], ["Rh", "4i", 0.2705, 0, 0.2708], ["C", "8j", 0.0785, 0.1286, 0.418], ["C", "8j", 0.0817, 0.3708, 0.9216]], "relaxed_in": "r²SCAN", "starting_structure": "a measured one from the Crystallography Open Database", "slab": {"atoms": 32, "thickness_A": 10.8, "surface_cell": {"a": 5.61, "b": 6.74, "gamma": 65.4}}}, "ground_state": {"method": "r²SCAN", "program": "dft", "energy_above_hull_meV_per_atom": 0, "magnetic_order": "none"}, "notes_on_the_results": {"notes": ["Another cut of this face gives 1.86 J/m², as the mean of its two sides."]}, "run_times": {"this_property": ["The learned potential PET-OMat, first guess at the structure, which DFT may not use (16 atoms): 8 s on 4 vCPUs (Intel Xeon).", "The learned potential PET-OMat, screening and relaxations of candidate slabs, 3 runs (at most 112 atoms): from 54 s (1 face) to 8.3 min (15 faces) on 16 vCPUs (AMD EPYC), summing to 10 min.", "r²SCAN relaxation in a fixed cell, 2 runs (cell with vacuum): 56 s (48 atoms, 42 k-points, 7 steps) and 63 s (32 atoms, 49 k-points, 6 steps) on 16 vCPUs.", "r²SCAN relaxation in a fixed cell, 2 runs (cell with vacuum): 5 s (32 atoms, 49 k-points, 6 steps) and 6 s (48 atoms, 42 k-points, 8 steps) on one H100 GPU.", "r²SCAN relaxation in a fixed cell (32 atoms, 49 k-points, cell with vacuum, 8 steps): 2.7 min on 4 vCPUs (Intel Xeon 6975P-C).", "r²SCAN single point, 3 runs (cell with vacuum): from 62 s to 94 s (both of those: 48 atoms, 90 k-points) on 16 vCPUs, summing to 3.8 min.", "r²SCAN single point, 4 runs: from 1.7 min (16 atoms, 1,100 k-points) to 4.2 min (32 atoms, 100 k-points, cell with vacuum) on 4 vCPUs, summing to 12 min.", "r²SCAN single point (16 atoms, 1,300 k-points): 3 s on one H100 GPU.", "Together these used 5.3 vCPU-hours and 14 s of an H100.", "These runs were for 5 cuts of its faces together."]}}